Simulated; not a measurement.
{"formula": "PbZrF6", "space_group": "Fm-3m", "property": "refractive index and optical absorption", "method": {"name": "r²SCAN by independent particles, moved to HSE06's gap, without excitons, local fields, phonons or spin–orbit coupling", "program": "dft", "known_error": "In our tests on 54 crystals with direct gaps over 1.2 eV, it missed the refractive index measured below the gap by 3% on average, while Abbe numbers were about a quarter too high, and absorption near the edge was often only half the measured."}, "notes": ["If p, d or f levels of Pb form a band edge, spin–orbit coupling mixes them, which can brighten a weak or forbidden transition, though not one that parity forbids.", "The onsets share the error of HSE06's gap. In our tests on ten halides of Tl or Pb, HSE06 without spin–orbit coupling missed the measured gap by 0.3 eV on average, either way.", "In our tests on five halides of Tl or Pb, HSE06's gap with the coupling was 0.4 to 1.0 eV narrower than the measured one.", "The remaining notes are on the crystal's structure and ground state.", "The gap of a halide in r²SCAN is typically 25 to 35% too narrow, by our tests.", "With spin–orbit coupling a gap in r²SCAN is usually too narrow, so it needn't be nearer the real one than the gap without."], "caution": "Some of these results are doubtful; see the notes after them.", "structure": {"cell": {"a": 8.946}, "sites": [["Pb", "4a", 0, 0, 0], ["Zr", "4b", 0.5, 0.5, 0.5], ["F", "24e", 0.2746, 0, 0]], "relaxed_in": "r²SCAN", "starting_structure": "a calculated one from the Open Quantum Materials Database"}, "values": {"refractive_index_at_long_wavelengths": 1.47, "electronic_permittivity": 2.15, "refractive_index_at_589_nm": 1.48, "abbe_number": 48, "onset_of_direct_absorption_at_1_per_μm_eV": 6.96, "onset_above_band_gap_eV": 0.02, "onset_of_direct_absorption_at_10_per_μm_eV": 7.33, "direct_absorption_at_589_nm_per_μm": 0, "efficiency_of_an_ideal_solar_cell_0.5_μm_thick_by_direct_absorption_percent": 0.0}, "ground_state": {"method": "r²SCAN", "program": "dft", "energy_above_hull_meV_per_atom": 67, "magnetic_order": "none"}, "notes_on_the_results": {"notes": ["Every transition is moved up by 0.96 eV, which makes the least direct gap 6.93 eV, as in HSE06. That is also its band gap.", "The transition across r²SCAN's least direct gap, at L, is weak: its Kane energy 2|p|²/m is 0.78 eV, as a mean over polarisations. The first transition at that point whose mean Kane energy is 1 eV or more lies 0.91 eV higher.", "Up to 14 eV, the mean ε₂, smoothed by 0.1 eV, has peaks of 0.57 at 7.4 eV, 4.1 at 8.2 eV, 5.8 at 9.4 eV and 2.1 at 10.4 eV.", "Spin–orbit coupling, which is left out, narrows the least direct gap by 0.67 eV, and may move the onsets by as much.", "The remaining notes are on the crystal's structure and ground state.", "The crystal lies 67 meV per atom above another structure of this formula, one from the Materials Project in space group Cmme."]}, "run_times": {"this_property": ["HSE06 single point with band energies (8 atoms, 3×3×3 k-mesh, bands at 3 k-points): 10 s on 16 vCPUs (Intel Xeon).", "r²SCAN single point with independent-particle optics (8 atoms, 5×5×5 k-mesh, 76 bands, k·p interpolation between the k-points): 24 s on 4 vCPUs (Intel Xeon).", "r²SCAN single point with independent-particle optics (8 atoms, 5×5×5 k-mesh, 1 k-point for the optics, 28 empty bands): 9 s on 4 vCPUs (Intel Xeon).", "Together these used 4.9 vCPU-minutes."]}}